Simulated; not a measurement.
{"formula": "Sr2TbAlSe5", "space_group": "Cmc2_1", "property": "relaxed structure and formation energy", "method": {"name": "r²SCAN+rVV10", "program": "our DFT code"}, "notes": ["A learned potential took the relaxation's first steps, and DFT finished it. No distortion of lower symmetry was looked for, except any that an order of spins or orbitals brings, so the crystal may be unstable against one.", "The hull is built from a list of measured and predicted phases of these elements, in the same method. Most of those were relaxed by a learned potential and then loosely by DFT, which in a few left the potential's cell as it was.", "A label such as Sr1 counts that element's sites, in the structure's order.", "Our list of phases has no other structure of this formula, so none was compared.", "Tb is calculated as trivalent, with its 4f electrons held in the core, so their moment and levels are left out. Its PAW file is pslibrary's, regenerated with an added f projector that was set by agreement with VASP.", "Holding 4f in the core leaves false steps in formation energy from one lanthanide to the next. The energy above the hull mostly cancels these steps. A frozen 4f shell overstates the lanthanides' contraction. In our r²SCAN tests against measured cells, insulators' volumes were typically 2% too large with Pr or Nd and 1 to 2% too small with Dy to Tm, against 0.5% too large with Y, La or Lu.", "The gap in r²SCAN+rVV10 is usually too narrow, but the 4f levels that are left out, above all Pr's and Tb's, can really lie inside a wide gap, and make the real one narrower still."], "values": {"formation_energy_eV_per_atom": -1.981, "energy_above_hull_meV_per_atom": 8, "band_gap_eV": 2.02, "gap_is_direct": false, "least_direct_gap_eV": 2.18, "density_g_per_cm3": 5.22, "volume_Å3_per_atom": 26.74, "magnetic_order_without_4f_moments": "none", "dimensions_of_bonding": 3, "is_polar": true, "nearest_neighbours_Å": {"Al–Se": 2.33, "Tb–Se": 2.76, "Sr–Se": 3.09}, "neighbours": {"Sr1": "8 Se at 3.09 to 3.50 Å", "Sr2": "7 Se (6 at 3.10 to 3.17 and 1 at 3.57 Å) [2 more Se at 4.05 to 4.07 Å]", "Tb": "6 Se at 2.76 to 3.01 Å [TbSe₆ octahedron, angles 82 to 94°]", "Al": "4 Se (1 at 2.33, 1 at 2.43 and 2 at 2.46 Å) [AlSe₄ tetrahedron, angles 100 to 115°]", "Se1": "2 Al at 2.46 Å (112° apart), 1 Tb at 3.01 Å and 1 Sr at 3.50 Å", "Se2": "2 Tb at 2.80 Å (94° apart) and 3 Sr (2 at 3.17 and 1 at 3.26 Å)", "Se3": "1 Al at 2.43 Å, 2 Tb at 2.92 Å and 3 Sr (2 at 3.37 and 1 at 3.57 Å)", "Se4": "1 Tb at 2.76 Å and 4 Sr (2 at 3.09 and 2 at 3.10 Å)", "Se5": "1 Al at 2.33 Å and 4 Sr (2 at 3.13 and 2 at 3.19 Å)"}, "shortest_distances_of_other_pairs_Å": {"Tb–Al": 3.65, "Sr–Al": 3.9}, "lowest_mixture_of_other_formulas": [{"formula": "SrAl2Se4", "space_group": "Cccm", "share_of_atoms": 0.389, "formation_energy_eV_per_atom": -1.468, "structure_is_from": "the Materials Project"}, {"formula": "SrTb2Se4", "space_group": "Pnma", "share_of_atoms": 0.389, "formation_energy_eV_per_atom": -2.282, "structure_is_from": "the Materials Project"}, {"formula": "SrSe", "space_group": "Fm-3m", "share_of_atoms": 0.222, "formation_energy_eV_per_atom": -2.388, "structure_is_from": "the Materials Project"}], "energy_above_that_mixture_meV_per_atom": 8}, "structure": {"cell": {"a": 4.088, "b": 18.367, "c": 12.823}, "sites": [["Sr", "4a", 0, 0.1168, 0], ["Sr", "4a", 0, 0.1248, 0.3561], ["Tb", "4a", 0, 0.2064, 0.655], ["Al", "4a", 0, 0.4425, 0.2549], ["Se", "4a", 0, 0.0423, 0.6505], ["Se", "4a", 0, 0.2941, 0.0053], ["Se", "4a", 0, 0.3166, 0.3137], ["Se", "4a", 0, 0.356, 0.6761], ["Se", "4a", 0, 0.4975, 0.9148]], "relaxed_in": "r²SCAN+rVV10", "before_relaxation": {"source": "a calculated one from the Alexandria database", "space_group": "Cmc2_1", "cell": {"a": 4.122, "b": 18.653, "c": 12.967}, "sites": [["Sr", "4a", 0, 0.1176, 0], ["Sr", "4a", 0, 0.1234, 0.3558], ["Tb", "4a", 0, 0.2066, 0.6543], ["Al", "4a", 0, 0.441, 0.2541], ["Se", "4a", 0, 0.0436, 0.6492], ["Se", "4a", 0, 0.2945, 0.0048], ["Se", "4a", 0, 0.3163, 0.3127], ["Se", "4a", 0, 0.3553, 0.6757], ["Se", "4a", 0, 0.4987, 0.9134]]}}, "notes_on_the_results": {"notes": ["Through its 8 Se, Sr1 shares faces with 2 Sr, edges with 4 Sr, 3 Tb and 2 Al, and corners with 4 Sr, 3 Tb and 2 Al. Through its 7 Se, Sr2 shares faces with 2 Sr, edges with 4 Sr and 3 Tb, and corners with 4 Sr, 2 Tb and 3 Al. Through its 6 Se, Tb shares edges with 6 Sr, 2 Tb and 2 Al, and corners with 5 Sr. Through its 4 Se, Al shares edges with 2 Sr and 2 Tb, and corners with 5 Sr and 2 Al (Al–Se–Al 112°).", "The formation energy is relative to fcc Sr (ferromagnetic in r²SCAN+rVV10, unlike the real metal; the moments lower that metal by about 8 meV per Sr atom), hcp Tb (taken without spin, though weak 5d moments would lower that metal by about 20 meV per atom in r²SCAN with 4f frozen), fcc Al and trigonal Se.", "No moments survive from a start with parallel spins.", "The band gap is indirect, from Γ to the zone-boundary point k = (0, 1, 0). The least direct gap lies at Γ. Here k is in the reciprocal axes of the conventional cell."], "on_the_method": {"known_error": "On compounds with a large volume per atom in our tests, it missed measured formation enthalpies by 0.06 eV per atom and volumes by 1.7% on average. Its competing phases and elements may have used any of our builds. Put on one zero, their energies agreed within 0.13 meV per atom in nine of ten, but about one magnetic run in fifty ended in another state."}}, "run_times": {"relaxation_and_ground_state": ["The learned potential PET-OMat, first guess at the structure, which DFT may not use (18 atoms): 8 s on 4 vCPUs (Intel Xeon).", "Our DFT code, r²SCAN+rVV10 single point (18 atoms, 20 k-points, spin-polarised): 39 s on 4 vCPUs (Intel Xeon).", "Our DFT code, r²SCAN+rVV10 single point (18 atoms, 80 k-points): 26 s on 16 vCPUs (Intel Xeon).", "Our DFT code, r²SCAN+rVV10 relaxation (18 atoms, 20 k-points, 7 steps): 22 s on 16 vCPUs (Intel Xeon).", "Our DFT code, r²SCAN+rVV10 single point with band energies (18 atoms, 20 k-points, bands at 48 k-points): 24 s on 16 vCPUs (Intel Xeon).", "Our DFT code, r²SCAN+rVV10 single point with band energies (18 atoms, 20 k-points, bands at 9 k-points): 49 s on 4 vCPUs (Intel Xeon).", "Together these used 26 vCPU-minutes."]}}